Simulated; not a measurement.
{"formula": "V2WO8", "space_group": "Cm", "property": "Seebeck coefficient against doping and temperature", "of": {"carriers": "holes"}, "method": {"name": "Boltzmann equation at a constant relaxation time, on HSE06's bands with spin–orbit coupling, as our own script fitted them to its levels and r²SCAN's", "program": "The DFT code and BoltzTraP2 26.3.1", "known_error": "In our only tests with gaps over 1 eV in r²SCAN, on three oxides and TiCoSb, whose gaps reach 2.2 eV, it fell short of all 14 measured coefficients, typically by a third. Our checks add no k-points between the lines that a note describes, so a value can occasionally be off by several times what they show, above all where many bands cross near an edge, as in a supercell."}, "notes": ["Each mass is that of one parabolic band with as many holes and the same conductivity or Seebeck coefficient.", "The values without an axis are for grains of all orientations side by side. In so low a symmetry the axes are the conductivity's principal ones, which are found anew at each doping and temperature.", "While one sign of carrier conducts, the coefficient depends on how the relaxation time changes with energy, and not on its length. The second set of values has scattering in proportion to the density of states, which in doped crystals missed measurements by more, nearly always falling short, and sometimes had the wrong sign.", "Doping only moves the Fermi level in the static crystal's bands, which is crude at 10²¹ per cm³. Phonon drag and polarons are left out, and whether the crystal can be so doped or so heated isn't calculated.", "The remaining notes are on the crystal's structure and ground state.", "The gap in r²SCAN is typically 20 to 30% too narrow, by our tests."], "caution": "Some of these results are doubtful; see the notes after them.", "structure": {"cell": {"a": 18.967, "b": 3.665, "c": 4.107, "beta": 90.12}, "sites": [["V", "2a", 0, 0, 0], ["V", "2a", 0.3792, 0, 0.2066], ["W", "2a", 0.1899, 0, 0.0252], ["O", "2a", 0.0007, 0, 0.6158], ["O", "2a", 0.0908, 0, 0.0978], ["O", "2a", 0.1898, 0, 0.6052], ["O", "2a", 0.2884, 0, 0.1023], ["O", "2a", 0.3777, 0, 0.5907], ["O", "2a", 0.4806, 0, 0.0955], ["O", "2a", 0.6894, 0, 0.1147], ["O", "2a", 0.8981, 0, 0.112]], "relaxed_in": "r²SCAN", "starting_structure": "a calculated one from the Alexandria database"}, "values": {"net_doping_per_cm3": [1e+18, 1e+19, 1e+20, 1e+21], "seebeck_coefficient_microvolt_per_K": {"300 K": [646, 448, 253, 93], "600 K": [744, 546, 349, 172], "900 K": [806, 608, 410, 223]}, "seebeck_coefficient_with_scattering_by_density_of_states_microvolt_per_K": {"300 K": [615, 417, 219, 40], "600 K": [682, 484, 287, 104], "900 K": [737, 539, 342, 157]}, "seebeck_coefficient_by_axis_microvolt_per_K": {"best conducting": {"300 K": [645, 446, 251, 100], "600 K": [750, 552, 356, 180], "900 K": [811, 612, 415, 227]}, "second": {"300 K": [639, 441, 244, 78], "600 K": [724, 526, 329, 151], "900 K": [790, 591, 394, 210]}, "third": {"300 K": [null, null, null, 93], "600 K": [767, 568, 370, 176], "900 K": [819, 620, 422, 231]}}, "conductivity_over_relaxation_time_1e18_per_ohm_m_s": {"300 K": [0.011, 0.11, 1.1, 11], "600 K": [0.01, 0.1, 1.0, 9.7], "900 K": [0.0094, 0.094, 0.93, 8.9]}, "conductivity_over_relaxation_time_by_axis_1e18_per_ohm_m_s": {"best conducting": {"300 K": [0.021, 0.21, 2.1, 19], "600 K": [0.02, 0.2, 2.0, 19], "900 K": [0.018, 0.18, 1.8, 18]}, "second": {"300 K": [0.011, 0.11, 1.1, 9.0], "600 K": [0.0089, 0.089, 0.87, 7.5], "900 K": [0.0073, 0.073, 0.73, 6.6]}, "third": {"300 K": [null, null, null, 3.2], "600 K": [0.0026, 0.026, 0.26, 2.7], "900 K": [0.0025, 0.025, 0.25, 2.5]}}, "fermi_level_below_the_valence_band_top_eV": {"300 K": [-0.14, -0.08, -0.01, 0.1], "600 K": [-0.32, -0.2, -0.08, 0.07], "900 K": [-0.54, -0.36, -0.18, 0.02]}, "conductivity_mass_in_electron_masses": {"300 K": [2.5, 2.5, 2.5, 2.7], "600 K": [2.7, 2.7, 2.7, 2.9], "900 K": [3.0, 3.0, 3.0, 3.2]}, "seebeck_mass_in_electron_masses": {"300 K": [3.3, 3.3, 3.2, 3.3], "600 K": [3.5, 3.5, 3.5, 3.7], "900 K": [3.7, 3.8, 3.8, 3.9]}, "highest_power_factor_over_relaxation_time_1e10_W_per_m_K2_s": {"300 K": 9.4, "600 K": 29, "900 K": 44}, "doping_at_that_power_factor_per_cm3": {"300 K": 4e+20, "600 K": 1e+21, "900 K": 1e+21}, "seebeck_coefficient_at_that_power_factor_microvolt_per_K": {"300 K": 138, "600 K": 172, "900 K": 223}, "gap_of_these_bands_eV": 2.68}, "ground_state": {"method": "r²SCAN", "program": "dft", "energy_above_hull_meV_per_atom": 23, "magnetic_order": "none"}, "notes_on_the_results": {"notes": ["The bands are r²SCAN's, corrected by a fit to HSE06's own levels at 53 k-points. Near the edges the fit misses a point that is left out of it by about 7 meV, on average.", "The bands have a gap of 2.68 eV, against a gap of 1.62 eV in r²SCAN with spin–orbit coupling.", "Within 0.3 eV of their top, the valence bands have maxima at the zone-boundary point k = (0.5, 0.5, −0.5) (one valley), at a point near k = (0, 0.48, 0.5) (2 valleys, 0.06 eV lower) and at the zone-boundary point k = (0.5, 0.5, −0.5) (2 valleys, 0.23 eV lower). Here k is in the reciprocal axes of the conventional cell. Valleys with a barrier of under 15 meV between them count as one. Where two bands cross, the interpolation can make the crossing look like a valley.", "The sums count the calculated bands' states within 1.2 eV of the band edges, with BoltzTraP2's limit on the Fermi function's argument (fd._FD_XMAX) set to 60. For the second set, our script finds the mean squared velocity at each energy in bins of 0.005 meV, on up to eight randomly shifted k-meshes.", "BoltzTraP2 interpolated the bands from 1,556 k-points that symmetry leaves distinct, and misses further points near the edges by about 1 meV. The crystal's lattice planes lie up to 9.5 Å apart, so each k-point near a band edge was put on a line of 16 across the zone, at right angles to those planes. As a check, the sums were repeated with lines of half as many, and with a Fourier series that is smoother from one line to the next, each time with other random shifts. That changes the given tables of Seebeck coefficients and conductivities by 5% or less, with a coefficient's size taken as at least 86 μV/K and at most 500. Any that it changes by over 5%, or doesn't give, is null, as is an axis's coefficient wherever its conductivity is. So is any mass or power factor that rests on one, or itself changes by over 10%, or whose best doping isn't settled.", "The highest power factor is sought among the dopings of 10¹⁷ to 10²¹ per cm³ that give the coefficient the carriers' own sign, and leave the Fermi level within 0.5 eV of the gap. At 600 and 900 K it is still rising at one of those limits."]}, "run_times": {"this_property": ["r²SCAN+SOC single point with band energies, 15 runs (11 atoms, 60 k-points): from 6 s (bands at 12 k-points) to 39 s (bands at 152 k-points) on 16 vCPUs, summing to 6.3 min.", "Gaussian-process model of a hybrid's correction to the bands, 3 runs: 2 to 3 s each on 4 vCPUs (AMD EPYC), summing to 7 s.", "HSE06+SOC single point with band energies, 2 runs (11 atoms, 30 k-points, light settings): 1.9 min (bands at 18 k-points) and 3.1 min (bands at 23 k-points) on 16 vCPUs (AMD EPYC).", "BoltzTraP2, band interpolation and Boltzmann transport, 3 runs (11 atoms, 18 bands): from 32 s (787 irreducible k-points) to 45 s (1,556 irreducible k-points) on 4 vCPUs (Intel Xeon), summing to 1.9 min.", "BoltzTraP2, band interpolation and search for valleys (11 atoms, 18 bands, 350 irreducible k-points): 6 s on 4 vCPUs (Intel Xeon).", "Together these used 3.1 vCPU-hours."]}}